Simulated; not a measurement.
{"formula": "YPSe4", "space_group": "P-1", "property": "Seebeck coefficient against doping and temperature", "of": {"carriers": "electrons"}, "method": {"name": "Boltzmann equation at a constant relaxation time, on HSE06's bands with spin–orbit coupling, as our own script fitted them to its levels and r²SCAN's", "program": "The DFT code and BoltzTraP2 26.3.1", "known_error": "In our only tests with gaps over 1 eV in r²SCAN, on three oxides and TiCoSb, whose gaps reach 2.2 eV, it fell short of all 14 measured coefficients, typically by a third."}, "notes": ["BoltzTraP2 interpolated the bands from 332 k-points that symmetry leaves distinct, and misses further points near the edges by about 1 meV.", "Each mass is that of one parabolic band with as many electrons and the same conductivity or Seebeck coefficient.", "The values without an axis are for grains of all orientations side by side. In so low a symmetry the axes are the conductivity's principal ones, which are found anew at each doping and temperature.", "While one sign of carrier conducts, the coefficient depends on how the relaxation time changes with energy, and not on its length. The second set of values has scattering in proportion to the density of states, which in doped crystals missed measurements by more, nearly always falling short, and sometimes had the wrong sign.", "The highest power factor is sought among the dopings of 10¹⁷ to 10²¹ per cm³ that give the coefficient the carriers' own sign, and leave the Fermi level within 0.5 eV of the gap.", "Doping only moves the Fermi level in the static crystal's bands, which is crude at 10²¹ per cm³. Phonon drag and polarons are left out, and whether the crystal can be so doped or so heated isn't calculated.", "The remaining notes are on the crystal's structure and ground state.", "The gap in r²SCAN+rVV10 is typically 20 to 30% too narrow, by our tests."], "structure": {"cell": {"a": 6.676, "b": 6.862, "c": 7.138, "alpha": 85.67, "beta": 87.79, "gamma": 83.23}, "sites": [["Y", "2i", 0.2076, 0.2061, 0.0648], ["P", "2i", 0.3048, 0.7625, 0.7968], ["Se", "2i", 0.0861, 0.0282, 0.7352], ["Se", "2i", 0.1123, 0.5257, 0.7595], ["Se", "2i", 0.3857, 0.7688, 0.0966], ["Se", "2i", 0.4287, 0.258, 0.386]], "relaxed_in": "r²SCAN+rVV10", "starting_structure": "a calculated one from the Open Quantum Materials Database"}, "values": {"net_doping_per_cm3": [1e+18, 1e+19, 1e+20, 1e+21], "seebeck_coefficient_microvolt_per_K": {"300 K": [-527, -330, -149, -39], "600 K": [-615, -417, -225, -74], "900 K": [-666, -468, -273, -104]}, "seebeck_coefficient_with_scattering_by_density_of_states_microvolt_per_K": {"300 K": [-468, -273, -105, -18], "600 K": [-562, -365, -177, -48], "900 K": [-618, -420, -227, -76]}, "seebeck_coefficient_by_axis_microvolt_per_K": {"best conducting": {"300 K": [-532, -335, -156, -49], "600 K": [-628, -430, -239, -88], "900 K": [-684, -486, -291, -118]}, "second": {"300 K": [-527, -330, -147, -19], "600 K": [-603, -405, -210, -45], "900 K": [-644, -446, -249, -74]}, "third": {"300 K": [-500, -303, -118, -40], "600 K": [-579, -381, -189, -60], "900 K": [-631, -433, -239, -80]}}, "conductivity_over_relaxation_time_1e18_per_ohm_m_s": {"300 K": [0.037, 0.36, 3.4, 23], "600 K": [0.031, 0.31, 3.0, 22], "900 K": [0.027, 0.27, 2.6, 21]}, "conductivity_over_relaxation_time_by_axis_1e18_per_ohm_m_s": {"best conducting": {"300 K": [0.055, 0.55, 5.3, 45], "600 K": [0.05, 0.5, 4.9, 44], "900 K": [0.047, 0.47, 4.7, 44]}, "second": {"300 K": [0.044, 0.44, 4.1, 21], "600 K": [0.036, 0.36, 3.4, 19], "900 K": [0.029, 0.29, 2.8, 18]}, "third": {"300 K": [0.011, 0.11, 0.86, 3.1], "600 K": [0.007, 0.069, 0.61, 3.1], "900 K": [0.0052, 0.052, 0.48, 2.9]}}, "fermi_level_above_the_conduction_band_bottom_eV": {"300 K": [-0.09, -0.03, 0.04, 0.23], "600 K": [-0.25, -0.13, 0.0, 0.23], "900 K": [-0.42, -0.24, -0.05, 0.21]}, "conductivity_mass_in_electron_masses": {"300 K": [0.77, 0.77, 0.83, 1.2], "600 K": [0.91, 0.91, 0.95, 1.3], "900 K": [1.0, 1.0, 1.1, 1.3]}, "seebeck_mass_in_electron_masses": {"300 K": [1.3, 1.3, 1.3, 1.3], "600 K": [1.3, 1.3, 1.3, 1.3], "900 K": [1.3, 1.3, 1.3, 1.3]}, "highest_power_factor_over_relaxation_time_1e10_W_per_m_K2_s": {"300 K": 7.6, "600 K": 17, "900 K": 26}, "doping_at_that_power_factor_per_cm3": {"300 K": 1e+20, "600 K": 2e+20, "900 K": 4e+20}, "seebeck_coefficient_at_that_power_factor_microvolt_per_K": {"300 K": -152, "600 K": -158, "900 K": -160}, "gap_of_these_bands_eV": 1.98}, "ground_state": {"method": "r²SCAN+rVV10", "program": "dft", "energy_above_hull_meV_per_atom": 0, "magnetic_order": "none"}, "notes_on_the_results": {"notes": ["The bands are r²SCAN's, corrected by a fit to HSE06's own levels at 40 k-points. Near the edges the fit misses a point that is left out of it by about 2 meV, on average.", "The bands have a gap of 1.98 eV, against a gap of 1.47 eV in r²SCAN with spin–orbit coupling.", "Within 0.3 eV of their bottom, the conduction bands have minima at a point near k = (0.07, 0.02, 0.27) (2 valleys). Here k is in the reciprocal axes of the conventional cell. Valleys with a barrier of under 15 meV between them count as one."]}, "run_times": {"this_property": ["r²SCAN single point (12 atoms, 36 k-points): 13 s on 4 vCPUs (AMD EPYC).", "r²SCAN single point (12 atoms, 140 k-points): 12 s on 16 vCPUs (AMD EPYC).", "r²SCAN single point with band energies, 3 runs (12 atoms, 36 k-points): from 9 s (bands at 45 k-points) to 14 s (bands at 131 k-points) on 16 vCPUs (AMD EPYC), summing to 34 s.", "r²SCAN+SOC single point with band energies, 8 runs (12 atoms, 36 k-points): from 14 s (bands at 22 k-points) to 77 s (bands at 74 k-points) on 16 vCPUs, summing to 5.4 min.", "Gaussian-process model of a hybrid's correction to the bands, 3 runs: 1 to 2 s each on 4 vCPUs (AMD EPYC), summing to 5 s.", "HSE06+SOC single point with band energies, 3 runs (12 atoms, 18 k-points, light settings): from 62 s (bands at 9 k-points) to 2.4 min (bands at 12 k-points) on 32 vCPUs, summing to 5.5 min.", "BoltzTraP2, band interpolation and Boltzmann transport (12 atoms, 9 bands, 332 irreducible k-points): 8 s on 4 vCPUs (AMD EPYC).", "BoltzTraP2, band interpolation and search for valleys (12 atoms, 9 bands, 332 irreducible k-points): 5 s on 4 vCPUs (AMD EPYC).", "Together these used 4.6 vCPU-hours."]}}